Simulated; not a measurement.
{"formula": "LaPtIn6", "space_group": "P4/mmm", "property": "optical response and colour of a metal", "method": {"name": "r²SCAN", "program": "dft", "known_error": "In our tests on 21 metals, its reflectance near 633 nm missed the measured one by 4 percentage points in the median, but by 19 to 28 in copper, TiN and AuAl₂, and in an earlier test by 38 in VN."}, "notes": ["The spectrum is that of independent particles, without local fields or spin–orbit coupling. The free electrons' damping isn't calculated, but taken as 0.1 eV. The transitions between bands are smeared by 0.1 eV, and their lifetimes, which would smooth peaks and dips, are left out.", "A reflectance is a flat surface's at normal incidence, and the colour is that of its mirror reflection in daylight. They and ε are means over polarisations. The film is free-standing and has that mean ε, and the sunlight is AM1.5G. The sphere is far smaller than the wavelength, and a value for a range is a mean over photon energy.", "r²SCAN misplaces the f levels of La, so the transitions from or to them are unreliable.", "The lowest plasmon is taken as the first energy at which ε₁ rises through zero with an ε₂ under 2, or under 5 if that zero is sharp. The strongest peak of energy loss can lie far higher. Over 8 eV ε₁ often grazes zero, so the plasmon can be many eV wide, and another zero could have counted. Its energy hasn't been tested against measurement."], "values": {"unscreened_plasma_energy_of_free_electrons_eV": 4.32, "least_unscreened_plasma_energy_over_polarisations_eV": 3.65, "polarisation_of_plasmon_and_onset": "across c", "lowest_plasmon_eV": 11.88, "interband_onset_eV": null, "reflectance_percent": {"450 nm": 64, "550 nm": 61, "633 nm": 61, "650 nm": 60}, "permittivity_at_633_nm": {"ε1": -2.3, "ε2": 28}, "interband_ε2": {"0.5 eV": 67, "0.75 eV": 47, "1 eV": 36, "1.25 eV": 33, "1.5 eV": 27, "2 eV": 28, "3 eV": 16, "5 eV": 5.4}, "plasmonic_quality_−ε1/ε2_at_633_nm": 0.08, "colour_CIELAB": {"L*": 83, "a*": 0, "b*": -2, "C*": 2}, "sunlight_absorbed_by_an_opaque_piece_percent": 36, "daylight_through_a_10_nm_film_percent": 16, "width_of_hyperbolic_range_eV": 0.0, "absorption_of_a_small_sphere_in_water_um2_per_um3": {"400 to 700 nm": 12, "700 to 1350 nm": 4.6}, "mean_interband_ε2_from_800_to_2500_nm": 40}, "structure": {"cell": {"a": 4.684, "c": 9.189}, "sites": [["La", "1a", 0, 0, 0], ["Pt", "1b", 0, 0, 0.5], ["In", "2h", 0.5, 0.5, 0.1466], ["In", "4i", 0, 0.5, 0.3352]], "relaxed_in": "r²SCAN", "starting_structure": "a calculated one from the Alexandria database"}, "ground_state": {"method": "r²SCAN", "program": "dft", "energy_above_hull_meV_per_atom": 48, "magnetic_order": "none"}, "notes_on_the_results": {"notes": ["The free electrons' plasma energy is 4.32 eV (4.6 across c and 3.6 along c). The plasmon is given for light polarised across c, where the crystal conducts best. That polarisation's ε₁ first rises through zero at 1.50 eV, but with an ε₂ of 26 that is too damped to count as a plasmon. The lowest zero that is sharp, or has little loss, is the plasmon at 11.88 eV.", "For light polarised across c, the ε₂ of the transitions between bands is already over 1 at 0.3 eV, the lowest energy that is looked at, so no onset is given. A clear window, in which it stays under 1 just above the plasmon, is looked for only where the plasmon lies under 5 eV.", "At 633 nm, depending on the polarisation, it reflects 61% across c and 59% along c, a contrast of 2 points.", "The absorption of a small sphere of it in water has no strong, clear peak between 0.5 and 5 eV, but rises to 95 μm² per μm³ by 5 eV. The sphere's plasmon needs ε₁ near −3.5 and a small ε₂.", "From 1.50 eV to 1.86 eV, ε₁ is negative for one polarisation and positive for another. But to count as hyperbolic it has to be larger in size than ε₂ in both, and no such range is 0.05 eV wide. Within that stretch it comes nearest at 1.68 eV, where ε is 2.3 + 28i across c and −2.7 + 28i along c."]}, "run_times": {"this_property": ["r²SCAN single point with independent-particle optics (8 atoms, 294 k-points, 147-point k-mesh for the optics, 128 bands, k·p interpolation between the k-points): 65 s on 4 vCPUs (Intel Xeon)."]}}